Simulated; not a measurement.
{"material": "amorphous Al₀.₉Si₀.₁O₀.₉₄N₀.₄ on GaN", "family": "amorphous insulators on GaN and silicon carbide", "design": {"channel": "GaN", "host": "Al", "guest": "Si", "share": 0.1, "nitrogen": 0.3}, "what": "one periodic stack of amorphous Al₀.₉Si₀.₁O₀.₉₄N₀.₄ and GaN(0001), with two interfaces", "formula": "Al52Ga120H18N146O60Si6", "method": "Quenched from the melt with the learned potential PET-MAD, and partly relaxed in r²SCAN with the channel's inner planes held. The barriers use this stack's line-up, HSE06 edges for the channel, and dielectric-dependent PBE0 edges for the vibrating glass. The channel is two mirrored halves, whose backs are capped with hydrogen and face each other across a gap.", "check_against_measurements": {"summary": "Barriers for holes were compared with 18 photoemission values from three groups, mostly of simple oxides on GaN. A change of insulator within one group's values was 0.63 eV off, against 1.03 eV for predicting no change, but among the metal oxides alone it was hardly better than predicting no change. Barriers for electrons failed the same check (1.6 eV off, no better than no change), and oxynitrides, the interface's own dipole and the other properties are unchecked.", "properties": {"barrier for holes": {"bar": "missed, with an error in a change of 0.63 eV, where 0.5 was allowed and predicting no change gives 1.03", "least_change_taken_as_resolved": "0.65 eV"}}, "failed": {"barrier for electrons": "an error in a change of 1.63 eV, against a bar of 0.50 and 1.60 for predicting no change"}}, "known_limit": "Against 12 measured cases on GaN and SiC, ten of this method's conduction edges were within about 0.8 eV, as often high as low. MgO's was about 3 eV too low, and that of an oxide of Al and Ti 1.5 eV too high. So a change in the barrier for electrons between insulators was no better than predicting none.", "caveats": ["By our own rule, a cell is partly crystallised if its cations' strongest Bragg peak is over half a perfect crystal's. Glassy ones have 0.15 to 0.4 of it, and some lie between.", "The hybrid's gaps of these glasses can miss those of real films by about 2 eV either way. Silica's is 9.9 eV against a measured 8.9 (Afanas'ev and Stesmans, 2000), and MgO's barriers on GaN are 2.3 eV for holes and 0.1 for electrons, against a measured 1.2 and 2.8 (Supardan and colleagues, 2019)."], "against_photoemission": "This very pair wasn't compared. In the check's Al₂O₃ on GaN, the insulator's conduction edge over the channel's valence edge is 0.13 eV above the median of 3 series of measurements (whose values span 0.8 eV), and the barrier for holes is within 0.1 eV of the median of 2 series of measurements (whose values span 0.8 eV). Nitrogen moves the valence edge, and this design may miss by another amount.", "quench_ps": 13.8, "partly_crystallised": false, "strongest_bragg_peak_of_the_cations": 0.183, "barriers_ev": {"electrons": 1.981, "holes": 0.479}, "r2scan_gap_at_one_k_point_ev": 0.862, "largest_force_left_ev_angstrom": 0.088, "structure_from_learned_potential": {"lattice_angstrom": [[9.567, 5.524, 0.0], [-9.567, 5.524, 0.0], [0.0, 0.0, 47.534]], "sites_fractional": [["Ga", 0.9999, 0.4953, 0.5918], ["Ga", 0.1622, 0.8283, 0.5923], ["Ga", 0.0041, 0.0035, 0.5909], ["Ga", 0.1704, 0.3368, 0.5904], ["Ga", 0.3366, 0.6693, 0.5907], ["Ga", 0.3348, 0.1719, 0.5895], ["Ga", 0.4976, 0.5066, 0.5898], ["Ga", 0.6753, 0.8366, 0.5909], ["Ga", 0.494, 0.9941, 0.587], ["Ga", 0.6659, 0.3381, 0.587], ["Ga", 0.8339, 0.6589, 0.5937], ["Ga", 0.8346, 0.1651, 0.5875], ["N", 0.1655, 0.666, 0.5776], ["N", 0.3277, 0.998, 0.5777], ["N", 0.1676, 0.1677, 0.5764], ["N", 0.3328, 0.5033, 0.5754], ["N", 0.5073, 0.8352, 0.5766], ["N", 0.4991, 0.338, 0.5757], ["N", 0.6717, 0.6683, 0.5775], ["N", 0.8381, 0.0007, 0.5762], ["N", 0.6635, 0.1651, 0.5767], ["N", 0.8367, 0.5003, 0.5759], ["N", 0.9983, 0.8316, 0.5795], ["N", 0.0009, 0.331, 0.5763], ["Ga", 0.1662, 0.6662, 0.5363], ["Ga", 0.3312, 0.9994, 0.5356], ["Ga", 0.1664, 0.1671, 0.5356], ["Ga", 0.3333, 0.5004, 0.5352], ["Ga", 0.5011, 0.8323, 0.5354], ["Ga", 0.4994, 0.3344, 0.535], ["Ga", 0.6679, 0.6667, 0.5363], ["Ga", 0.8338, 0.9992, 0.5353], ["Ga", 0.6665, 0.1667, 0.5349], ["Ga", 0.8351, 0.5015, 0.5354], ["Ga", 0.9993, 0.8324, 0.5368], ["Ga", 0.0011, 0.3342, 0.5355], ["N", 0.0, 0.5, 0.5222], ["N", 0.1667, 0.8333, 0.5222], ["N", 0.0, 0.0, 0.5222], ["N", 0.1667, 0.3333, 0.5222], ["N", 0.3333, 0.6667, 0.5222], ["N", 0.3333, 0.1667, 0.5222], ["N", 0.5, 0.5, 0.5222], ["N", 0.6667, 0.8333, 0.5222], ["N", 0.5, 0.0, 0.5222], ["N", 0.6667, 0.3333, 0.5222], ["N", 0.8333, 0.6667, 0.5222], ["N", 0.8333, 0.1667, 0.5222], ["Ga", 0.0, 0.5, 0.481], ["Ga", 0.1667, 0.8333, 0.481], ["Ga", 0.0, 0.0, 0.481], ["Ga", 0.1667, 0.3333, 0.481], ["Ga", 0.3333, 0.6667, 0.481], ["Ga", 0.3333, 0.1667, 0.481], ["Ga", 0.5, 0.5, 0.481], ["Ga", 0.6667, 0.8333, 0.481], ["Ga", 0.5, 0.0, 0.481], ["Ga", 0.6667, 0.3333, 0.481], ["Ga", 0.8333, 0.6667, 0.481], ["Ga", 0.8333, 0.1667, 0.481], ["N", 0.1667, 0.6667, 0.4675], ["N", 0.3333, 1.0, 0.4675], ["N", 0.1667, 0.1667, 0.4675], ["N", 0.3333, 0.5, 0.4675], ["N", 0.5, 0.8333, 0.4675], ["N", 0.5, 0.3333, 0.4675], ["N", 0.6667, 0.6667, 0.4675], ["N", 0.8333, 1.0, 0.4675], ["N", 0.6667, 0.1667, 0.4675], ["N", 0.8333, 0.5, 0.4675], ["N", 0.0, 0.8333, 0.4675], ["N", 1.0, 0.3333, 0.4675], ["Ga", 0.1667, 0.6667, 0.4263], ["Ga", 0.3333, 1.0, 0.4263], ["Ga", 0.1667, 0.1667, 0.4263], ["Ga", 0.3333, 0.5, 0.4263], ["Ga", 0.5, 0.8333, 0.4263], ["Ga", 0.5, 0.3333, 0.4263], ["Ga", 0.6667, 0.6667, 0.4263], ["Ga", 0.8333, 1.0, 0.4263], ["Ga", 0.6667, 0.1667, 0.4263], ["Ga", 0.8333, 0.5, 0.4263], ["Ga", 0.0, 0.8333, 0.4263], ["Ga", 1.0, 0.3333, 0.4263], ["N", 0.0, 0.5, 0.4129], ["N", 0.1667, 0.8333, 0.4129], ["N", 0.0, 0.0, 0.4129], ["N", 0.1667, 0.3333, 0.4129], ["N", 0.3333, 0.6667, 0.4129], ["N", 0.3333, 0.1667, 0.4129], ["N", 0.5, 0.5, 0.4129], ["N", 0.6667, 0.8333, 0.4129], ["N", 0.5, 0.0, 0.4129], ["N", 0.6667, 0.3333, 0.4129], ["N", 0.8333, 0.6667, 0.4129], ["N", 0.8333, 0.1667, 0.4129], ["Ga", 0.0, 0.5, 0.3717], ["Ga", 0.1667, 0.8333, 0.3717], ["Ga", 0.0, 0.0, 0.3717], ["Ga", 0.1667, 0.3333, 0.3717], ["Ga", 0.3333, 0.6667, 0.3717], ["Ga", 0.3333, 0.1667, 0.3717], ["Ga", 0.5, 0.5, 0.3717], ["Ga", 0.6667, 0.8333, 0.3717], ["Ga", 0.5, 0.0, 0.3717], ["Ga", 0.6667, 0.3333, 0.3717], ["Ga", 0.8333, 0.6667, 0.3717], ["Ga", 0.8333, 0.1667, 0.3717], ["N", 0.1667, 0.6667, 0.3582], ["N", 0.3333, 1.0, 0.3582], ["N", 0.1667, 0.1667, 0.3582], ["N", 0.3333, 0.5, 0.3582], ["N", 0.5, 0.8333, 0.3582], ["N", 0.5, 0.3333, 0.3582], ["N", 0.6667, 0.6667, 0.3582], ["N", 0.8333, 1.0, 0.3582], ["N", 0.6667, 0.1667, 0.3582], ["N", 0.8333, 0.5, 0.3582], ["N", 0.0, 0.8333, 0.3582], ["N", 1.0, 0.3333, 0.3582], ["H", 0.3333, 1.0, 0.3368], ["H", 0.1667, 0.1667, 0.3368], ["H", 0.3333, 0.5, 0.3368], ["H", 0.5, 0.8333, 0.3368], ["H", 0.6667, 0.6667, 0.3368], ["H", 0.6667, 0.1667, 0.3368], ["H", 0.8333, 0.5, 0.3368], ["H", 0.0, 0.8333, 0.3368], ["H", 1.0, 0.3333, 0.3368], ["Ga", 0.0014, 0.5103, 0.0027], ["Ga", 0.1656, 0.8433, 0.9996], ["Ga", 0.9889, 0.9981, 0.9975], ["Ga", 0.1665, 0.3375, 0.0029], ["Ga", 0.3325, 0.6732, 0.0015], ["Ga", 0.3315, 0.1727, 0.0001], ["Ga", 0.5029, 0.5097, 0.9996], ["Ga", 0.6662, 0.8383, 0.0014], ["Ga", 0.4995, 0.0097, 0.9958], ["Ga", 0.6699, 0.3356, 0.9994], ["Ga", 0.8332, 0.6695, 0.0004], ["Ga", 0.838, 0.172, 0.0018], ["N", 0.1694, 0.6771, 0.0141], ["N", 0.3344, 0.0077, 0.0128], ["N", 0.1614, 0.1658, 0.0129], ["N", 0.3349, 0.5066, 0.0141], ["N", 0.4985, 0.8421, 0.0125], ["N", 0.5024, 0.3393, 0.0119], ["N", 0.6687, 0.6711, 0.0141], ["N", 0.8302, 0.0028, 0.0148], ["N", 0.6669, 0.1696, 0.0131], ["N", 0.8305, 0.5027, 0.0143], ["N", 0.9977, 0.8362, 0.0135], ["N", 0.0031, 0.3425, 0.0151], ["Ga", 0.1675, 0.6686, 0.0551], ["Ga", 0.3342, 0.0007, 0.054], ["Ga", 0.1653, 0.1651, 0.0544], ["Ga", 0.3341, 0.5012, 0.0551], ["Ga", 0.5002, 0.8358, 0.0541], ["Ga", 0.5008, 0.3342, 0.054], ["Ga", 0.6673, 0.6671, 0.0549], ["Ga", 0.8336, 0.0002, 0.055], ["Ga", 0.6659, 0.1664, 0.0542], ["Ga", 0.8323, 0.5001, 0.0551], ["Ga", 0.9998, 0.8339, 0.0544], ["Ga", 0.0001, 0.3341, 0.0556], ["N", 0.0, 0.5, 0.0681], ["N", 0.1667, 0.8333, 0.0681], ["N", 0.0, 0.0, 0.0681], ["N", 0.1667, 0.3333, 0.0681], ["N", 0.3333, 0.6667, 0.0681], ["N", 0.3333, 0.1667, 0.0681], ["N", 0.5, 0.5, 0.0681], ["N", 0.6667, 0.8333, 0.0681], ["N", 0.5, 0.0, 0.0681], ["N", 0.6667, 0.3333, 0.0681], ["N", 0.8333, 0.6667, 0.0681], ["N", 0.8333, 0.1667, 0.0681], ["Ga", 0.0, 0.5, 0.1093], ["Ga", 0.1667, 0.8333, 0.1093], ["Ga", 0.0, 0.0, 0.1093], ["Ga", 0.1667, 0.3333, 0.1093], ["Ga", 0.3333, 0.6667, 0.1093], ["Ga", 0.3333, 0.1667, 0.1093], ["Ga", 0.5, 0.5, 0.1093], ["Ga", 0.6667, 0.8333, 0.1093], ["Ga", 0.5, 0.0, 0.1093], ["Ga", 0.6667, 0.3333, 0.1093], ["Ga", 0.8333, 0.6667, 0.1093], ["Ga", 0.8333, 0.1667, 0.1093], ["N", 0.1667, 0.6667, 0.1227], ["N", 0.3333, 1.0, 0.1227], ["N", 0.1667, 0.1667, 0.1227], ["N", 0.3333, 0.5, 0.1227], ["N", 0.5, 0.8333, 0.1227], ["N", 0.5, 0.3333, 0.1227], ["N", 0.6667, 0.6667, 0.1227], ["N", 0.8333, 1.0, 0.1227], ["N", 0.6667, 0.1667, 0.1227], ["N", 0.8333, 0.5, 0.1227], ["N", 0.0, 0.8333, 0.1227], ["N", 1.0, 0.3333, 0.1227], ["Ga", 0.1667, 0.6667, 0.1639], ["Ga", 0.3333, 1.0, 0.1639], ["Ga", 0.1667, 0.1667, 0.1639], ["Ga", 0.3333, 0.5, 0.1639], ["Ga", 0.5, 0.8333, 0.1639], ["Ga", 0.5, 0.3333, 0.1639], ["Ga", 0.6667, 0.6667, 0.1639], ["Ga", 0.8333, 1.0, 0.1639], ["Ga", 0.6667, 0.1667, 0.1639], ["Ga", 0.8333, 0.5, 0.1639], ["Ga", 0.0, 0.8333, 0.1639], ["Ga", 1.0, 0.3333, 0.1639], ["N", 0.0, 0.5, 0.1774], ["N", 0.1667, 0.8333, 0.1774], ["N", 0.0, 0.0, 0.1774], ["N", 0.1667, 0.3333, 0.1774], ["N", 0.3333, 0.6667, 0.1774], ["N", 0.3333, 0.1667, 0.1774], ["N", 0.5, 0.5, 0.1774], ["N", 0.6667, 0.8333, 0.1774], ["N", 0.5, 0.0, 0.1774], ["N", 0.6667, 0.3333, 0.1774], ["N", 0.8333, 0.6667, 0.1774], ["N", 0.8333, 0.1667, 0.1774], ["Ga", 0.0, 0.5, 0.2186], ["Ga", 0.1667, 0.8333, 0.2186], ["Ga", 0.0, 0.0, 0.2186], ["Ga", 0.1667, 0.3333, 0.2186], ["Ga", 0.3333, 0.6667, 0.2186], ["Ga", 0.3333, 0.1667, 0.2186], ["Ga", 0.5, 0.5, 0.2186], ["Ga", 0.6667, 0.8333, 0.2186], ["Ga", 0.5, 0.0, 0.2186], ["Ga", 0.6667, 0.3333, 0.2186], ["Ga", 0.8333, 0.6667, 0.2186], ["Ga", 0.8333, 0.1667, 0.2186], ["N", 0.1667, 0.6667, 0.232], ["N", 0.3333, 1.0, 0.232], ["N", 0.1667, 0.1667, 0.232], ["N", 0.3333, 0.5, 0.232], ["N", 0.5, 0.8333, 0.232], ["N", 0.5, 0.3333, 0.232], ["N", 0.6667, 0.6667, 0.232], ["N", 0.8333, 1.0, 0.232], ["N", 0.6667, 0.1667, 0.232], ["N", 0.8333, 0.5, 0.232], ["N", 0.0, 0.8333, 0.232], ["N", 1.0, 0.3333, 0.232], ["H", 0.3333, 1.0, 0.2535], ["H", 0.1667, 0.1667, 0.2535], ["H", 0.3333, 0.5, 0.2535], ["H", 0.5, 0.8333, 0.2535], ["H", 0.6667, 0.6667, 0.2535], ["H", 0.6667, 0.1667, 0.2535], ["H", 0.8333, 0.5, 0.2535], ["H", 0.0, 0.8333, 0.2535], ["H", 1.0, 0.3333, 0.2535], ["O", 0.3134, 0.389, 0.9149], ["O", 0.184, 0.4947, 0.6741], ["Al", 0.6085, 0.498, 0.8021], ["O", 0.8031, 0.9582, 0.6842], ["O", 0.0548, 0.1292, 0.9145], ["O", 0.488, 0.0016, 0.6292], ["Al", 0.1074, 0.1577, 0.7526], ["Al", 0.0977, 0.9253, 0.7715], ["Al", 0.2699, 0.3011, 0.8043], ["O", 0.7494, 0.7567, 0.8608], ["N", 0.4715, 0.1318, 0.7779], ["O", 0.583, 0.407, 0.7687], ["N", 0.2386, 0.1783, 0.6809], ["Al", 0.8766, 0.2769, 0.7462], ["Al", 0.6087, 0.7645, 0.878], ["O", 0.7212, 0.3496, 0.9592], ["Si", 0.8172, 0.461, 0.6416], ["Al", 0.133, 0.9722, 0.8327], ["O", 0.2579, 0.005, 0.9088], ["Al", 0.7733, 0.1303, 0.8794], ["N", 0.7843, 0.5713, 0.7189], ["N", 0.6297, 0.9587, 0.8641], ["Al", 0.9635, 0.7332, 0.7163], ["O", 0.2992, 0.8381, 0.678], ["N", 0.1655, 0.8535, 0.959], ["Al", 0.6244, 0.5556, 0.7034], ["N", 0.4345, 0.4465, 0.8163], ["O", 0.1986, 0.3362, 0.8701], ["Al", 0.8569, 0.0246, 0.6463], ["O", 0.11, 0.077, 0.8612], ["Al", 0.1345, 0.5498, 0.7043], ["O", 0.09, 0.5131, 0.864], ["N", 0.8119, 0.6139, 0.6341], ["Si", 0.3781, 0.8275, 0.7084], ["Si", 0.0773, 0.2026, 0.8528], ["O", 0.9499, 0.855, 0.8279], ["Al", 0.3522, 0.8368, 0.6423], ["O", 0.1833, 0.8274, 0.6328], ["Al", 0.0462, 0.3698, 0.6506], ["N", 0.8632, 0.1915, 0.9626], ["Al", 0.2699, 0.6378, 0.8632], ["N", 0.6364, 0.3497, 0.8175], ["Al", 0.8999, 0.0743, 0.9386], ["N", 0.9604, 0.4537, 0.6302], ["Al", 0.3273, 0.03, 0.9452], ["N", 0.4269, 0.6158, 0.8687], ["Al", 0.3811, 0.0803, 0.7437], ["N", 0.4991, 0.5184, 0.6303], ["N", 0.0951, 0.2706, 0.8198], ["Al", 0.0846, 0.4443, 0.8282], ["Al", 0.2037, 0.8379, 0.8908], ["O", 0.8082, 0.1536, 0.7192], ["O", 0.6799, 0.7292, 0.7299], ["N", 0.9393, 0.9564, 0.9596], ["O", 0.0181, 0.0445, 0.6301], ["O", 0.5477, 0.3982, 0.676], ["Al", 0.3858, 0.0225, 0.8071], ["N", 0.4917, 0.5227, 0.9593], ["Si", 0.6209, 0.2839, 0.7821], ["Al", 0.9452, 0.4497, 0.89], ["Al", 0.3297, 0.525, 0.6427], ["O", 0.0507, 0.8713, 0.6901], ["Al", 0.9087, 0.7416, 0.8603], ["O", 0.17, 0.6966, 0.9113], ["O", 0.9822, 0.2251, 0.765], ["O", 0.9289, 0.1543, 0.8657], ["Al", 0.0988, 0.0106, 0.8968], ["O", 0.1052, 0.8535, 0.8636], ["Al", 0.7808, 0.6887, 0.7545], ["Al", 0.4309, 0.5989, 0.8282], ["Al", 0.1311, 0.3097, 0.9052], ["O", 0.9738, 0.8406, 0.908], ["Al", 0.4591, 0.269, 0.8394], ["Al", 0.8586, 0.4725, 0.7047], ["Al", 0.4008, 0.2977, 0.6963], ["O", 0.6406, 0.6784, 0.6776], ["O", 0.2627, 0.5867, 0.8253], ["N", 0.0201, 0.3726, 0.9142], ["Al", 0.135, 0.0432, 0.7057], ["O", 0.3224, 0.6801, 0.9595], ["O", 0.9233, 0.4023, 0.8168], ["Al", 0.1776, 0.1928, 0.6459], ["O", 0.4549, 0.2404, 0.7258], ["Al", 0.6763, 0.6678, 0.9463], ["Al", 0.1691, 0.6896, 0.9474], ["Al", 0.0178, 0.3649, 0.9514], ["Al", 0.4335, 0.359, 0.7485], ["O", 0.755, 0.2968, 0.7659], ["Al", 0.6764, 0.6669, 0.6422], ["O", 0.0155, 0.1016, 0.7189], ["N", 0.8289, 0.6488, 0.9579], ["O", 0.1998, 0.9205, 0.8021], ["O", 0.0435, 0.0482, 0.784], ["Al", 0.3342, 0.3535, 0.9495], ["N", 0.3581, 0.6896, 0.6297], ["Si", 0.8506, 0.5051, 0.9474], ["N", 0.1837, 0.3533, 0.63], ["O", 0.3245, 0.8177, 0.869], ["O", 0.8583, 0.5043, 0.9142], ["N", 0.6526, 0.3207, 0.6278], ["Al", 0.1197, 0.7888, 0.6682], ["O", 0.7941, 0.3007, 0.8707], ["O", 0.7758, 0.111, 0.6261], ["Al", 0.4692, 0.9621, 0.8548], ["O", 0.034, 0.6381, 0.6925], ["O", 0.5213, 0.8433, 0.6972], ["Al", 0.3863, 0.4366, 0.8799], ["N", 0.9708, 0.7827, 0.7518], ["O", 0.7986, 0.3939, 0.6732], ["O", 0.4703, 0.3496, 0.8709], ["N", 0.1997, 0.0499, 0.7422], ["O", 0.9752, 0.4305, 0.7235], ["O", 0.2851, 0.1658, 0.8211], ["O", 0.1729, 0.3494, 0.9631], ["O", 0.7339, 0.8437, 0.6294], ["O", 0.7551, 0.0877, 0.9165], ["Al", 0.6315, 0.9303, 0.8243], ["O", 0.7982, 0.9921, 0.8101], ["Al", 0.5068, 0.3572, 0.6401], ["Al", 0.7735, 0.8002, 0.8182], ["O", 0.3258, 0.1888, 0.9593], ["O", 0.4775, 0.9323, 0.8171], ["Al", 0.4707, 0.679, 0.9459], ["O", 0.2733, 0.6775, 0.722], ["N", 0.0084, 0.5265, 0.9624], ["O", 0.5941, 0.708, 0.9156], ["O", 0.5836, 0.7567, 0.8207], ["O", 0.4287, 0.0898, 0.845], ["Si", 0.9007, 0.1192, 0.6984], ["Al", 0.9534, 0.1328, 0.7969], ["Al", 0.8014, 0.4086, 0.8392], ["N", 0.5033, 0.052, 0.9562], ["N", 0.9634, 0.1986, 0.6678], ["N", 0.7323, 0.6696, 0.7914], ["O", 0.45, 0.4578, 0.7185], ["Al", 0.6923, 0.1556, 0.9456], ["O", 0.3415, 0.2109, 0.6281], ["O", 0.3963, 0.9508, 0.7278], ["Al", 0.9865, 0.832, 0.9454], ["Al", 0.6477, 0.1547, 0.6326], ["Al", 0.6578, 0.8127, 0.7007], ["O", 0.8695, 0.5682, 0.858], ["O", 0.2716, 0.3067, 0.7662], ["O", 0.6338, 0.795, 0.9634]]}, "structure_after_r2scan": {"lattice_angstrom": [[9.567, 5.524, 0.0], [-9.567, 5.524, 0.0], [0.0, 0.0, 47.534]], "sites_fractional": [["Ga", 0.9987, 0.491, 0.5918], ["Ga", 0.1621, 0.8248, 0.5927], ["Ga", 0.0026, 0.9996, 0.5908], ["Ga", 0.1689, 0.3322, 0.5904], ["Ga", 0.336, 0.6653, 0.5909], ["Ga", 0.3336, 0.1678, 0.5892], ["Ga", 0.4964, 0.5023, 0.59], ["Ga", 0.674, 0.8324, 0.5912], ["Ga", 0.4953, 0.9924, 0.5878], ["Ga", 0.6647, 0.3326, 0.587], ["Ga", 0.8326, 0.6543, 0.5937], ["Ga", 0.8323, 0.1609, 0.5877], ["N", 0.1649, 0.6629, 0.5777], ["N", 0.3283, 0.9948, 0.5778], ["N", 0.1666, 0.1638, 0.5762], ["N", 0.3317, 0.4995, 0.5755], ["N", 0.5066, 0.8329, 0.5767], ["N", 0.4987, 0.3344, 0.5756], ["N", 0.6707, 0.6647, 0.5775], ["N", 0.8367, 0.9969, 0.5762], ["N", 0.6631, 0.1615, 0.5762], ["N", 0.8354, 0.4962, 0.5759], ["N", 0.9979, 0.8279, 0.5796], ["N", 0.9994, 0.3266, 0.5763], ["Ga", 0.1662, 0.6659, 0.5365], ["Ga", 0.3315, 0.999, 0.5359], ["Ga", 0.1662, 0.1668, 0.5356], ["Ga", 0.3331, 0.5001, 0.5354], ["Ga", 0.5012, 0.8323, 0.5356], ["Ga", 0.4995, 0.3342, 0.5351], ["Ga", 0.6678, 0.6663, 0.5364], ["Ga", 0.8338, 0.9989, 0.5354], ["Ga", 0.6664, 0.1662, 0.5349], ["Ga", 0.8348, 0.501, 0.5356], ["Ga", 0.9993, 0.8319, 0.537], ["Ga", 0.0008, 0.3336, 0.5356], ["N", 0.0, 0.5, 0.5222], ["N", 0.1667, 0.8333, 0.5222], ["N", 0.0, 0.0, 0.5222], ["N", 0.1667, 0.3333, 0.5222], ["N", 0.3333, 0.6667, 0.5222], ["N", 0.3333, 0.1667, 0.5222], ["N", 0.5, 0.5, 0.5222], ["N", 0.6667, 0.8333, 0.5222], ["N", 0.5, 0.0, 0.5222], ["N", 0.6667, 0.3333, 0.5222], ["N", 0.8333, 0.6667, 0.5222], ["N", 0.8333, 0.1667, 0.5222], ["Ga", 0.0, 0.5, 0.481], ["Ga", 0.1667, 0.8333, 0.481], ["Ga", 0.0, 0.0, 0.481], ["Ga", 0.1667, 0.3333, 0.481], ["Ga", 0.3333, 0.6667, 0.481], ["Ga", 0.3333, 0.1667, 0.481], ["Ga", 0.5, 0.5, 0.481], ["Ga", 0.6667, 0.8333, 0.481], ["Ga", 0.5, 0.0, 0.481], ["Ga", 0.6667, 0.3333, 0.481], ["Ga", 0.8333, 0.6667, 0.481], ["Ga", 0.8333, 0.1667, 0.481], ["N", 0.1667, 0.6667, 0.4675], ["N", 0.3333, 1.0, 0.4675], ["N", 0.1667, 0.1667, 0.4675], ["N", 0.3333, 0.5, 0.4675], ["N", 0.5, 0.8333, 0.4675], ["N", 0.5, 0.3333, 0.4675], ["N", 0.6667, 0.6667, 0.4675], ["N", 0.8333, 1.0, 0.4675], ["N", 0.6667, 0.1667, 0.4675], ["N", 0.8333, 0.5, 0.4675], ["N", 0.0, 0.8333, 0.4675], ["N", 1.0, 0.3333, 0.4675], ["Ga", 0.1667, 0.6667, 0.4263], ["Ga", 0.3333, 1.0, 0.4263], ["Ga", 0.1667, 0.1667, 0.4263], ["Ga", 0.3333, 0.5, 0.4263], ["Ga", 0.5, 0.8333, 0.4263], ["Ga", 0.5, 0.3333, 0.4263], ["Ga", 0.6667, 0.6667, 0.4263], ["Ga", 0.8333, 1.0, 0.4263], ["Ga", 0.6667, 0.1667, 0.4263], ["Ga", 0.8333, 0.5, 0.4263], ["Ga", 0.0, 0.8333, 0.4263], ["Ga", 1.0, 0.3333, 0.4263], ["N", 0.0, 0.5, 0.4129], ["N", 0.1667, 0.8333, 0.4129], ["N", 0.0, 0.0, 0.4129], ["N", 0.1667, 0.3333, 0.4129], ["N", 0.3333, 0.6667, 0.4129], ["N", 0.3333, 0.1667, 0.4129], ["N", 0.5, 0.5, 0.4129], ["N", 0.6667, 0.8333, 0.4129], ["N", 0.5, 0.0, 0.4129], ["N", 0.6667, 0.3333, 0.4129], ["N", 0.8333, 0.6667, 0.4129], ["N", 0.8333, 0.1667, 0.4129], ["Ga", 0.0, 0.5, 0.3717], ["Ga", 0.1667, 0.8333, 0.3717], ["Ga", 0.0, 0.0, 0.3717], ["Ga", 0.1667, 0.3333, 0.3717], ["Ga", 0.3333, 0.6667, 0.3717], ["Ga", 0.3333, 0.1667, 0.3717], ["Ga", 0.5, 0.5, 0.3717], ["Ga", 0.6667, 0.8333, 0.3717], ["Ga", 0.5, 0.0, 0.3717], ["Ga", 0.6667, 0.3333, 0.3717], ["Ga", 0.8333, 0.6667, 0.3717], ["Ga", 0.8333, 0.1667, 0.3717], ["N", 0.1667, 0.6667, 0.3582], ["N", 0.3333, 1.0, 0.3582], ["N", 0.1667, 0.1667, 0.3582], ["N", 0.3333, 0.5, 0.3582], ["N", 0.5, 0.8333, 0.3582], ["N", 0.5, 0.3333, 0.3582], ["N", 0.6667, 0.6667, 0.3582], ["N", 0.8333, 1.0, 0.3582], ["N", 0.6667, 0.1667, 0.3582], ["N", 0.8333, 0.5, 0.3582], ["N", 0.0, 0.8333, 0.3582], ["N", 1.0, 0.3333, 0.3582], ["H", 0.3333, 1.0, 0.3368], ["H", 0.1667, 0.1667, 0.3368], ["H", 0.3333, 0.5, 0.3368], ["H", 0.5, 0.8333, 0.3368], ["H", 0.6667, 0.6667, 0.3368], ["H", 0.6667, 0.1667, 0.3368], ["H", 0.8333, 0.5, 0.3368], ["H", 0.0, 0.8333, 0.3368], ["H", 1.0, 0.3333, 0.3368], ["Ga", 0.0012, 0.5077, 0.0023], ["Ga", 0.1665, 0.8417, 0.9997], ["Ga", 0.9887, 0.9959, 0.9977], ["Ga", 0.1667, 0.336, 0.0026], ["Ga", 0.3333, 0.6718, 0.0013], ["Ga", 0.3314, 0.1705, 0.9998], ["Ga", 0.5026, 0.5075, 0.9993], ["Ga", 0.6665, 0.8361, 0.001], ["Ga", 0.4999, 0.0083, 0.9957], ["Ga", 0.6699, 0.3338, 0.9991], ["Ga", 0.8333, 0.667, 0.0001], ["Ga", 0.8377, 0.1698, 0.0015], ["N", 0.1696, 0.6749, 0.014], ["N", 0.3352, 0.0066, 0.0128], ["N", 0.1622, 0.165, 0.0129], ["N", 0.3351, 0.5054, 0.014], ["N", 0.4992, 0.8405, 0.0125], ["N", 0.5023, 0.3372, 0.0118], ["N", 0.6688, 0.6691, 0.0139], ["N", 0.8298, 0.0008, 0.0148], ["N", 0.667, 0.1685, 0.0131], ["N", 0.8309, 0.501, 0.0142], ["N", 0.9979, 0.834, 0.0136], ["N", 0.0032, 0.3408, 0.0149], ["Ga", 0.1674, 0.6684, 0.0549], ["Ga", 0.3343, 0.0008, 0.054], ["Ga", 0.1654, 0.1651, 0.0543], ["Ga", 0.3341, 0.5011, 0.0549], ["Ga", 0.5004, 0.8356, 0.054], ["Ga", 0.5007, 0.3339, 0.0539], ["Ga", 0.6674, 0.667, 0.0547], ["Ga", 0.8334, 0.9999, 0.055], ["Ga", 0.6659, 0.1662, 0.054], ["Ga", 0.8323, 0.5001, 0.0549], ["Ga", 0.9996, 0.8336, 0.0543], ["Ga", 0.0002, 0.334, 0.0554], ["N", 0.0, 0.5, 0.0681], ["N", 0.1667, 0.8333, 0.0681], ["N", 0.0, 0.0, 0.0681], ["N", 0.1667, 0.3333, 0.0681], ["N", 0.3333, 0.6667, 0.0681], ["N", 0.3333, 0.1667, 0.0681], ["N", 0.5, 0.5, 0.0681], ["N", 0.6667, 0.8333, 0.0681], ["N", 0.5, 0.0, 0.0681], ["N", 0.6667, 0.3333, 0.0681], ["N", 0.8333, 0.6667, 0.0681], ["N", 0.8333, 0.1667, 0.0681], ["Ga", 0.0, 0.5, 0.1093], ["Ga", 0.1667, 0.8333, 0.1093], ["Ga", 0.0, 0.0, 0.1093], ["Ga", 0.1667, 0.3333, 0.1093], ["Ga", 0.3333, 0.6667, 0.1093], ["Ga", 0.3333, 0.1667, 0.1093], ["Ga", 0.5, 0.5, 0.1093], ["Ga", 0.6667, 0.8333, 0.1093], ["Ga", 0.5, 0.0, 0.1093], ["Ga", 0.6667, 0.3333, 0.1093], ["Ga", 0.8333, 0.6667, 0.1093], ["Ga", 0.8333, 0.1667, 0.1093], ["N", 0.1667, 0.6667, 0.1227], ["N", 0.3333, 1.0, 0.1227], ["N", 0.1667, 0.1667, 0.1227], ["N", 0.3333, 0.5, 0.1227], ["N", 0.5, 0.8333, 0.1227], ["N", 0.5, 0.3333, 0.1227], ["N", 0.6667, 0.6667, 0.1227], ["N", 0.8333, 1.0, 0.1227], ["N", 0.6667, 0.1667, 0.1227], ["N", 0.8333, 0.5, 0.1227], ["N", 0.0, 0.8333, 0.1227], ["N", 1.0, 0.3333, 0.1227], ["Ga", 0.1667, 0.6667, 0.1639], ["Ga", 0.3333, 1.0, 0.1639], ["Ga", 0.1667, 0.1667, 0.1639], ["Ga", 0.3333, 0.5, 0.1639], ["Ga", 0.5, 0.8333, 0.1639], ["Ga", 0.5, 0.3333, 0.1639], ["Ga", 0.6667, 0.6667, 0.1639], ["Ga", 0.8333, 1.0, 0.1639], ["Ga", 0.6667, 0.1667, 0.1639], ["Ga", 0.8333, 0.5, 0.1639], ["Ga", 0.0, 0.8333, 0.1639], ["Ga", 1.0, 0.3333, 0.1639], ["N", 0.0, 0.5, 0.1774], ["N", 0.1667, 0.8333, 0.1774], ["N", 0.0, 0.0, 0.1774], ["N", 0.1667, 0.3333, 0.1774], ["N", 0.3333, 0.6667, 0.1774], ["N", 0.3333, 0.1667, 0.1774], ["N", 0.5, 0.5, 0.1774], ["N", 0.6667, 0.8333, 0.1774], ["N", 0.5, 0.0, 0.1774], ["N", 0.6667, 0.3333, 0.1774], ["N", 0.8333, 0.6667, 0.1774], ["N", 0.8333, 0.1667, 0.1774], ["Ga", 0.0, 0.5, 0.2186], ["Ga", 0.1667, 0.8333, 0.2186], ["Ga", 0.0, 0.0, 0.2186], ["Ga", 0.1667, 0.3333, 0.2186], ["Ga", 0.3333, 0.6667, 0.2186], ["Ga", 0.3333, 0.1667, 0.2186], ["Ga", 0.5, 0.5, 0.2186], ["Ga", 0.6667, 0.8333, 0.2186], ["Ga", 0.5, 0.0, 0.2186], ["Ga", 0.6667, 0.3333, 0.2186], ["Ga", 0.8333, 0.6667, 0.2186], ["Ga", 0.8333, 0.1667, 0.2186], ["N", 0.1667, 0.6667, 0.232], ["N", 0.3333, 1.0, 0.232], ["N", 0.1667, 0.1667, 0.232], ["N", 0.3333, 0.5, 0.232], ["N", 0.5, 0.8333, 0.232], ["N", 0.5, 0.3333, 0.232], ["N", 0.6667, 0.6667, 0.232], ["N", 0.8333, 1.0, 0.232], ["N", 0.6667, 0.1667, 0.232], ["N", 0.8333, 0.5, 0.232], ["N", 0.0, 0.8333, 0.232], ["N", 1.0, 0.3333, 0.232], ["H", 0.3333, 1.0, 0.2535], ["H", 0.1667, 0.1667, 0.2535], ["H", 0.3333, 0.5, 0.2535], ["H", 0.5, 0.8333, 0.2535], ["H", 0.6667, 0.6667, 0.2535], ["H", 0.6667, 0.1667, 0.2535], ["H", 0.8333, 0.5, 0.2535], ["H", 0.0, 0.8333, 0.2535], ["H", 1.0, 0.3333, 0.2535], ["O", 0.3115, 0.3797, 0.9144], ["O", 0.1814, 0.4841, 0.6739], ["Al", 0.6028, 0.4793, 0.8021], ["O", 0.7998, 0.9456, 0.6841], ["O", 0.0535, 0.1213, 0.9146], ["O", 0.4882, 0.9966, 0.6301], ["Al", 0.1032, 0.1429, 0.7524], ["Al", 0.0926, 0.9097, 0.7708], ["Al", 0.2642, 0.2847, 0.8043], ["O", 0.7467, 0.7411, 0.86], ["N", 0.4646, 0.1135, 0.7775], ["O", 0.5763, 0.3882, 0.7687], ["N", 0.2362, 0.1651, 0.6804], ["Al", 0.8707, 0.2609, 0.7463], ["Al", 0.6054, 0.7496, 0.8772], ["O", 0.7205, 0.3462, 0.9594], ["Si", 0.8138, 0.452, 0.6415], ["Al", 0.1287, 0.9566, 0.8323], ["O", 0.2563, 0.9952, 0.9081], ["Al", 0.7682, 0.1146, 0.8792], ["N", 0.7798, 0.5558, 0.7185], ["N", 0.6255, 0.9423, 0.8638], ["Al", 0.9578, 0.7184, 0.716], ["O", 0.2956, 0.8234, 0.6784], ["N", 0.1662, 0.8501, 0.9592], ["Al", 0.6197, 0.5442, 0.7043], ["N", 0.4296, 0.4281, 0.8166], ["O", 0.1948, 0.3199, 0.8698], ["Al", 0.8532, 0.0152, 0.6465], ["O", 0.1022, 0.059, 0.8612], ["Al", 0.1287, 0.5354, 0.7043], ["O", 0.0847, 0.4986, 0.8636], ["N", 0.8078, 0.6046, 0.6338], ["Si", 0.3739, 0.811, 0.7087], ["Si", 0.0721, 0.1863, 0.8526], ["O", 0.9457, 0.8396, 0.8264], ["Al", 0.3521, 0.8297, 0.6428], ["O", 0.1826, 0.8192, 0.6331], ["Al", 0.0421, 0.3591, 0.6507], ["N", 0.8618, 0.1867, 0.9624], ["Al", 0.2657, 0.6212, 0.8626], ["N", 0.6287, 0.3287, 0.8173], ["Al", 0.8992, 0.0686, 0.9386], ["N", 0.9568, 0.4445, 0.63], ["Al", 0.3273, 0.0243, 0.9445], ["N", 0.4236, 0.5998, 0.8682], ["Al", 0.3755, 0.0641, 0.7435], ["N", 0.496, 0.5102, 0.6303], ["N", 0.0891, 0.2537, 0.8197], ["Al", 0.0784, 0.4269, 0.828], ["Al", 0.1987, 0.8255, 0.8902], ["O", 0.8002, 0.1366, 0.7193], ["O", 0.6753, 0.7129, 0.7301], ["N", 0.9376, 0.952, 0.9601], ["O", 0.0152, 0.0382, 0.6298], ["O", 0.5431, 0.3859, 0.6758], ["Al", 0.3801, 0.0018, 0.8065], ["N", 0.4908, 0.5175, 0.959], ["Si", 0.6135, 0.2648, 0.7821], ["Al", 0.9392, 0.4364, 0.8894], ["Al", 0.3258, 0.5168, 0.6431], ["O", 0.0463, 0.8575, 0.6897], ["Al", 0.9041, 0.7238, 0.8577], ["O", 0.1638, 0.6879, 0.9116], ["O", 0.9771, 0.2096, 0.7647], ["O", 0.9241, 0.1398, 0.8656], ["Al", 0.0961, 0.002, 0.8971], ["O", 0.098, 0.8344, 0.8627], ["Al", 0.7776, 0.6701, 0.7548], ["Al", 0.4267, 0.582, 0.8278], ["Al", 0.1293, 0.3007, 0.9049], ["O", 0.9745, 0.8358, 0.9092], ["Al", 0.4512, 0.2498, 0.8391], ["Al", 0.852, 0.4557, 0.7045], ["Al", 0.3977, 0.284, 0.6963], ["O", 0.6366, 0.6658, 0.678], ["O", 0.2576, 0.5681, 0.8249], ["N", 0.0171, 0.3626, 0.9137], ["Al", 0.1311, 0.0302, 0.7053], ["O", 0.3231, 0.6772, 0.9595], ["O", 0.9162, 0.3809, 0.8165], ["Al", 0.1762, 0.1837, 0.6458], ["O", 0.4516, 0.2238, 0.7253], ["Al", 0.6758, 0.6628, 0.9458], ["Al", 0.1688, 0.6857, 0.9474], ["Al", 0.0159, 0.3597, 0.9508], ["Al", 0.4272, 0.34, 0.7486], ["O", 0.7478, 0.2802, 0.7654], ["Al", 0.6731, 0.658, 0.6426], ["O", 0.0124, 0.09, 0.7184], ["N", 0.8286, 0.644, 0.9576], ["O", 0.1946, 0.9044, 0.8014], ["O", 0.0375, 0.032, 0.7833], ["Al", 0.3329, 0.3483, 0.9491], ["N", 0.3573, 0.6823, 0.6297], ["Si", 0.8491, 0.4997, 0.9469], ["N", 0.1806, 0.3447, 0.63], ["O", 0.3191, 0.8007, 0.8689], ["O", 0.854, 0.4931, 0.9137], ["N", 0.6493, 0.3128, 0.6276], ["Al", 0.1176, 0.7765, 0.6685], ["O", 0.7885, 0.2845, 0.8705], ["O", 0.7717, 0.1028, 0.626], ["Al", 0.4639, 0.9448, 0.8546], ["O", 0.0291, 0.6234, 0.6921], ["O", 0.517, 0.8268, 0.6974], ["Al", 0.3833, 0.4204, 0.8792], ["N", 0.9664, 0.7661, 0.7514], ["O", 0.7925, 0.3781, 0.6727], ["O", 0.4634, 0.3281, 0.8712], ["N", 0.1955, 0.0369, 0.7416], ["O", 0.9693, 0.4136, 0.723], ["O", 0.276, 0.1484, 0.8214], ["O", 0.1725, 0.3462, 0.9629], ["O", 0.7313, 0.8352, 0.6294], ["O", 0.7525, 0.077, 0.9165], ["Al", 0.6272, 0.9139, 0.824], ["O", 0.7924, 0.9747, 0.8094], ["Al", 0.503, 0.3486, 0.6401], ["Al", 0.7681, 0.7833, 0.8172], ["O", 0.3244, 0.1833, 0.9589], ["O", 0.4727, 0.914, 0.8169], ["Al", 0.4698, 0.673, 0.9457], ["O", 0.2683, 0.661, 0.7222], ["N", 0.0072, 0.5217, 0.9619], ["O", 0.5928, 0.701, 0.9153], ["O", 0.5796, 0.7403, 0.8207], ["O", 0.4196, 0.0696, 0.8445], ["Si", 0.896, 0.1066, 0.6984], ["Al", 0.9481, 0.1162, 0.7965], ["Al", 0.7946, 0.3891, 0.8386], ["N", 0.5031, 0.0476, 0.9559], ["N", 0.9552, 0.1879, 0.6678], ["N", 0.7263, 0.6498, 0.7913], ["O", 0.4445, 0.4412, 0.7188], ["Al", 0.6909, 0.1476, 0.9452], ["O", 0.339, 0.2039, 0.6276], ["O", 0.3922, 0.9349, 0.7279], ["Al", 0.9868, 0.8288, 0.9461], ["Al", 0.6484, 0.15, 0.6352], ["Al", 0.6561, 0.8001, 0.7012], ["O", 0.8632, 0.55, 0.8567], ["O", 0.2663, 0.291, 0.7663], ["O", 0.6321, 0.7887, 0.9633]]}, "definitions": "The barrier for holes is the channel's valence edge less the insulator's, and that for electrons is the insulator's conduction edge less the channel's. By our own rule, the glass's valence edge passes over one filled level for every 20 anions, which in oxides usually puts it 0.2 to 0.7 eV under the highest, and with nitrogen can put it further. Its conduction edge passes over up to as many empty levels that are spread over fewer than ten atoms.", "run_times": ["r²SCAN and HSE06 on the channel's crystal (4 atoms): 11 s on 16 vCPUs (Intel Xeon).", "melt, quench and vibrations of the glass with PET-MAD, 6 runs (129 atoms): 1,399 to 3,285 s each on 4 vCPUs (AMD EPYC, Intel Xeon).", "r²SCAN relaxation of the glass in the DFT code, 6 runs (129 atoms): 130 to 382 s each on 16 vCPUs (Intel Xeon).", "levels of the glass in the DFT code, once with HSE06 and twice with dielectric-dependent PBE0, 6 runs (129 atoms): 133 to 316 s each on 16 vCPUs (AMD EPYC, Intel Xeon).", "melt and quench of the insulator on the channel with PET-MAD, 10 runs (312 atoms): 1,296 to 5,108 s each on 16 vCPUs (AMD EPYC, Intel Xeon).", "r²SCAN relaxation of the stack in the DFT code, 10 runs (402 atoms): 342 to 895 s each on 16 vCPUs (AMD EPYC, Intel Xeon)."]}